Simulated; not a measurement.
{"formula": "C18H38Cl4CrO4Zn2", "space_group": "P-1", "property": "magnetic ground state among collinear orders", "method": {"name": "r²SCAN+rVV10", "program": "dft", "known_error": "On insulators without a U in our tests, it told rightly whether a magnet has a net moment or is an antiferromagnet in 124 of 135, missed measured ordered moments by 0.4 μB on average, and gave an order to 9 of 22 that really have none. Its competing phases and elements may have used any of our builds. Put on one zero, their energies agreed within 0.13 meV per atom in nine of ten, but about one magnetic run in fifty ended in another state."}, "notes": ["The moments are spins alone, and a site's is that within a sphere whose radius is about 0.4 of its atom's shortest bond.", "Without a U, the gap in r²SCAN+rVV10 of a compound with moments on an open d shell can be several times too narrow."], "caution": "Some of these results are doubtful; see the notes after them.", "structure": {"cell": {"a": 7.568, "b": 8.896, "c": 10.517, "alpha": 68.45, "beta": 70.27, "gamma": 77.24}, "sites": [["Cr", "1a", 0, 0, 0], ["Zn", "2i", 0.1277, 0.9234, 0.303], ["H", "2i", 0.0226, 0.5976, 0.2239], ["H", "2i", 0.053, 0.6286, 0.0401], ["H", "2i", 0.0325, 0.7656, 0.5721], ["H", "2i", 0.1015, 0.6297, 0.4711], ["H", "2i", 0.1554, 0.3158, 0.1704], ["H", "2i", 0.1828, 0.5929, 0.756], ["H", "2i", 0.2732, 0.718, 0.4918], ["H", "2i", 0.2566, 0.4562, 0.9044], ["H", "2i", 0.2665, 0.0522, 0.4837], ["H", "2i", 0.2569, 0.3448, 0.3963], ["H", "2i", 0.2878, 0.1779, 0.6821], ["H", "2i", 0.3728, 0.439, 0.6049], ["H", "2i", 0.3535, 0.2305, 0.0574], ["H", "2i", 0.3957, 0.4773, 0.1415], ["H", "2i", 0.4138, 0.1102, 0.8128], ["H", "2i", 0.4251, 0.6891, 0.8677], ["H", "2i", 0.5027, 0.0301, 0.3727], ["H", "2i", 0.5102, 0.3758, 0.7259], ["H", "2i", 0.5026, 0.2944, 0.3802], ["C", "2i", 0.0498, 0.3688, 0.8588], ["C", "2i", 0.1321, 0.7413, 0.477], ["C", "2i", 0.2152, 0.4648, 0.8119], ["C", "2i", 0.2999, 0.2553, 0.1586], ["C", "2i", 0.3146, 0.2059, 0.7663], ["C", "2i", 0.3706, 0.378, 0.7163], ["C", "2i", 0.3659, 0.1041, 0.3805], ["C", "2i", 0.3876, 0.2817, 0.3455], ["C", "2i", 0.4273, 0.3455, 0.183], ["O", "2i", 0.1379, 0.2031, 0.8797], ["O", "2i", 0.2941, 0.0992, 0.2702], ["Cl", "2i", 0.1158, 0.8978, 0.7703], ["Cl", "2i", 0.2772, 0.8682, 0.0825]], "relaxed_in": "r²SCAN+rVV10", "starting_structure": "a measured one from the Crystallography Open Database"}, "values": {"magnetic_order": "ferromagnetic", "kind_of_order_is_decided_in_this_method": false, "net_moment_μB_per_formula_unit": 4.0, "magnetisation_T": 0.076, "site_moments_μB": {"Cr": 3.13}}, "ground_state": {"method": "r²SCAN+rVV10", "program": "dft", "energy_above_hull_meV_per_atom": 153}, "notes_on_the_results": {"notes": ["Its volume ends 7% smaller than in the measured structure from which it began. The calculation leaves out thermal and zero-point expansion.", "The magnetic order is undecided, since the lowest states are too close to rank with confidence. One of them has opposed spins and no net moment, and the values are for another. The spins lie 7.6 Å or more apart and hardly couple, so they would be paramagnetic at all but the lowest temperatures.", "This is the lowest state found from eight collinear starts. With the full k-points, and relaxed only where that promised a gain, the best other state, in which the share of Cr–Cr pairs that are opposed is all at 7.57 Å, none at 8.90 Å and all at 10.52 Å, lies within 0.1 meV per Cr of it.", "Other spin states of Cr were relaxed from the one that is given, of a net 4 μB per Cr, with any net moment held. They kept its symmetry, so another distortion could lower them. The state of 2 μB lies 947 meV per Cr higher. Removing the spin costs 2.8 eV with no atom moved, so that wasn't relaxed."]}}